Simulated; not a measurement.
{"formula": "YPd2Al", "space_group": "P6_3/mmc", "property": "orbital make-up of the electronic states", "method": {"name": "r²SCAN, with Löwdin's projections of the states", "program": "our DFT code", "known_error": "In our tests on 61 crystals, our DFT code and VASP agreed within 0.05 eV on a centre and 1 point on a share nine times in ten, but another choice of orbitals often changes a share by 10 to 60% of itself, and typically moves a centre by 0.1 eV, or by 0.3 for an early metal's d and 0.7 for a metal's p."}, "notes": ["Our DFT code projects the states on free atoms' orbitals, made orthogonal by Löwdin's method, and our own script averages over energy, so counts and shares are approximate.", "A shell's centre is the mean energy of the middle 80% of its filled states, over all its element's atoms, and its marks are the means around their 10% and 90% points. Its count includes its share of the bonds, so a formally empty shell has one too.", "Energies are from the Fermi level, and states are counted down to −12 eV, or −17 for Y 4d and Al 3p. A shell may have gaps between its marks, so its centre is a mean and needn't be a level. Weight in a distant band can pull a mark far out, and the centre too.", "Densities of states are of both spins, and are converged to about 5%, except beside narrow peaks and in dips. Those at the Fermi level are averaged over about 0.1 eV, so beside a steep edge they take in its tail.", "The rest of the states lies in shells that aren't named, such as most elements' outer s, or in no orbital, as between the atoms. Most metals' empty p shells aren't projected on, so their neighbours' counts and shares take in part of that weight.", "The d shell of Y is wide enough to take in part of the neighbours' states, so its weight in the filled states and at the Fermi level can be too high."], "caution": "The crystal's structure or ground state is in some doubt; see the notes after the results.", "values": {"filled_shells": {"Y 4d": {"electrons_per_atom": 1.9, "centre_eV": -2.55, "lower_mark_eV": -5.5, "upper_mark_eV": -0.3}, "Pd 4d": {"electrons_per_atom": 9.3, "centre_eV": -3.53, "lower_mark_eV": -4.8, "upper_mark_eV": -2.3}, "Al 3p": {"electrons_per_atom": 2.2, "centre_eV": -2.96, "lower_mark_eV": -5.2, "upper_mark_eV": -0.3}}, "states_at_the_fermi_level_per_eV_per_atom": 0.54, "mean_states_per_eV_per_atom_in_ranges_from_the_fermi_level": {"−1.5 to 0 eV": 0.43, "−0.3 to 0 eV": 0.51, "0 to 0.3 eV": 0.57, "0 to 1.5 eV": 0.53}, "shares_at_the_fermi_level_percent": {"Al 3p": 35, "Y 4d": 32, "Pd 4d": 14, "the rest": 20}, "states_at_the_fermi_level_per_eV_per_atom_of_its_element": {"Y 4d": 0.68, "Pd 4d": 0.15, "Al 3p": 0.75}}, "structure": {"cell": {"a": 4.343, "c": 9.171}, "sites": [["Y", "2c", "1/3", "2/3", 0.25], ["Pd", "4f", "1/3", "2/3", 0.5777], ["Al", "2a", 0, 0, 0]], "relaxed_in": "r²SCAN", "starting_structure": "a calculated one from the Materials Project"}, "ground_state": {"method": "r²SCAN", "program": "our DFT code", "energy_above_hull_meV_per_atom": 0, "magnetic_order": "none"}, "notes_on_the_results": {"notes": ["Within 1.5 eV of the Fermi level the density of states, per eV and atom and averaged over about 0.1 eV, is highest (0.70) at +1.20 eV. Within 1.5 eV of the Fermi level it is lowest (0.26) at +0.65 eV.", "The remaining notes are on the crystal's structure and ground state.", "Learned potentials relaxed some other structures of this formula and put them higher, and DFT didn't calculate them, so one may still be lower."]}, "run_times": {"this_property": ["Our DFT code, r²SCAN single point with density of states (8 atoms, 400 k-points, 2,268-point k-mesh for the density of states): 21 s on 4 vCPUs (AMD EPYC)."]}}